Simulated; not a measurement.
{"formula": "FeV2O4", "space_group": "Fd-3m", "property": "the elastic constants, and the bulk, shear and Young's moduli, in a hybrid", "method": {"name": "small strains in a hybrid, starting from the crystal as relaxed in r²SCANh", "program": "dft", "run_in": "r²SCANh", "as_run": ["The DFT code strained the relaxed crystal in r²SCANh. Its stresses aren't corrected for its coarse k-mesh, since r²SCAN may not hold this insulator's state."], "in_general": "The crystal is strained slightly along each independent direction, in the hybrid that relaxed it and its own magnetic order. Each cell's atoms are relaxed on a coarse k-mesh, and r²SCAN's change of stress on a fine one corrects for that, except in a magnetic or correlated insulator, or where a strain nearly closes r²SCAN's gap. The moduli are Hill's means at 0 K. The DFT code relaxes the crystal and each strained cell's atoms, and gives the stresses. Our own scripts combine them and fit the constants."}, "notes": ["The DFT code strained the relaxed crystal in r²SCANh. Its stresses aren't corrected for its coarse k-mesh, since r²SCAN may not hold this insulator's state."], "structure": {"origin_choice": 2, "cell": {"a": 8.379}, "sites": [["Fe", "8a", 0.125, 0.125, 0.125], ["V", "16d", 0.5, 0.5, 0.5], ["O", "32e", 0.2556, 0.2556, 0.2556]], "relaxed_in": "r²SCANh", "starting_structure": "a measured one from the Crystallography Open Database"}, "values": {"bulk_modulus_in_GPa": 208, "shear_modulus_in_GPa": 73, "Young's_modulus_in_GPa": 197}, "notes_on_the_results": {"notes": ["Elastic constants in GPa (atoms relaxed under strains of about 1%, averaged over magnetic domains): C₁₁ = 299, C₁₂ = 163, C₄₄ = 77.4.", "A polycrystal, by Hill's mean: bulk modulus 208 GPa, shear modulus 73.5 GPa, Young's modulus 197 GPa, Poisson's ratio 0.34."]}, "run_times": {"this_calculation": ["r²SCANh relaxation in a fixed cell for the elastic constants, 5 runs (14 atoms, 75 k-points, spin-polarised): from 49 s (2 steps) to 3.4 min (6 steps) on 16 vCPUs, summing to 8.9 min."]}}